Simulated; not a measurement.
{"series": "A free film of monoclinic (P2₁/c) ZrO2 with (010) faces, 6 layers of cations thick, at its crystal's own lattice, with n × (H2O taken up) on each face of the cell", "what_changes": "the number n", "about": "These values are gathered from the members' own records, and the series may have further members that aren't given here. A pair of members is compared in the methods that have both. The methods disagree on it if two put it in opposite orders, each by more than any stated margin, and it's otherwise too close to tell if one is within that margin. Signs are counted likewise. A percentage is null where the mean size is within the margin. Agreement between methods doesn't show that they're right.", "quantities": [{"quantity": "the mean surface energy of its two faces, against free H2O at 0 K, in J/m²", "methods_and_checks": ["Single points, in VASP unless another code is named, on r²SCAN+rVV10 structures that the learned potential PET-MAD searched, at 0 K with static nuclei. One-shot HSE06 is HSE06's energy and levels on r²SCAN+rVV10's orbitals, without self-consistency. r²SCAN+rVV10's adsorption energies of water, with no vibrations, against 10 heats measured on oxides' powders: 39% off on average (our mark is 25%), and 10 are too large in size; the changes between them are 59% off (mark 50%), and 26 of 33 go the right way. This missed our marks. r²SCAN+rVV10's adsorption energies of water and ammonia, with no vibrations, against 6 from thermal desorption off single faces of TiO2 and MgO: 24% off on average (our mark is 25%), and 5 are too large in size; the changes between them are 40% off (mark 50%), and 6 of 6 go the right way. This met our marks. r²SCAN+rVV10's surface energies with water, against 7 measured on powders: 62% off on average (our mark is 25%), and 0 are too large in size; the changes between them are 92% off (mark 50%), and 13 of 17 go the right way. This missed our marks. A search with twice the effort, from another seed, found a lower form, by over 0.02 J/m², in 3 of 34 films with an ending or moved ions that keep their phase. The largest gain was 0.09 J/m², or 8% of their mean surface energy. The records give the forms so found, but a film with no such start may have missed as much."], "members": [{"member": "n = 1", "r²SCAN+rVV10": 0.756, "r²SCAN": 0.622, "PBEsol": 0.576, "LDA": 0.556, "one-shot HSE06": 0.622, "HSE06": 0.618}, {"member": "n = 2", "r²SCAN+rVV10": -0.148, "r²SCAN": -0.184, "PBEsol": -0.212, "LDA": -0.507, "one-shot HSE06": -0.076, "HSE06": -0.081}, {"member": "n = 3", "note": "Some of its molecules are on no cation, and its levels depend on how those are turned, so they aren't compared.", "r²SCAN+rVV10": -0.58, "r²SCAN": -0.554, "PBEsol": -0.599, "LDA": -1.063, "one-shot HSE06": -0.379, "HSE06": -0.386}, {"member": "n = 4", "note": "Some of its molecules are on no cation, and its levels depend on how those are turned, so they aren't compared.", "r²SCAN+rVV10": -1.081, "r²SCAN": -0.981, "PBEsol": -1.097, "LDA": -1.787, "one-shot HSE06": -0.709, "HSE06": -0.722}], "agreement": {"margin": 0.02, "all methods": {"on_each_member's_sign": {"agree": 4, "disagree": 0}, "on_each_pair's_order": {"agree": 6, "disagree": 0}}, "r²SCAN against r²SCAN+rVV10": {"on_each_member's_sign": {"agree": 4, "disagree": 0}, "on_each_pair's_order": {"agree": 6, "disagree": 0}, "mean_difference": -0.011, "mean_absolute_difference_as_percent_of_the_mean_size": 11.5, "mean_absolute_difference_in_changes_between_members_as_percent_of_their_mean_size": 12.9}, "PBEsol against r²SCAN+rVV10": {"on_each_member's_sign": {"agree": 4, "disagree": 0}, "on_each_pair's_order": {"agree": 6, "disagree": 0}, "mean_difference": -0.0698, "mean_absolute_difference_as_percent_of_the_mean_size": 10.9, "mean_absolute_difference_in_changes_between_members_as_percent_of_their_mean_size": 9.0}, "LDA against r²SCAN+rVV10": {"on_each_member's_sign": {"agree": 4, "disagree": 0}, "on_each_pair's_order": {"agree": 6, "disagree": 0}, "mean_difference": -0.437, "mean_absolute_difference_as_percent_of_the_mean_size": 68.1, "mean_absolute_difference_in_changes_between_members_as_percent_of_their_mean_size": 27.6}, "one-shot HSE06 against r²SCAN+rVV10": {"on_each_member's_sign": {"agree": 4, "disagree": 0}, "on_each_pair's_order": {"agree": 6, "disagree": 0}, "mean_difference": 0.128, "mean_absolute_difference_as_percent_of_the_mean_size": 30.4, "mean_absolute_difference_in_changes_between_members_as_percent_of_their_mean_size": 27.7}, "HSE06 against r²SCAN+rVV10": {"on_each_member's_sign": {"agree": 4, "disagree": 0}, "on_each_pair's_order": {"agree": 6, "disagree": 0}, "mean_difference": 0.12, "mean_absolute_difference_as_percent_of_the_mean_size": 29.6, "mean_absolute_difference_in_changes_between_members_as_percent_of_their_mean_size": 27.2}}}, {"quantity": "the film's energy over the compound's usual crystal, against free H2O at 0 K, in meV per cation", "methods_and_checks": ["Single points, in VASP unless another code is named, on r²SCAN+rVV10 structures that the learned potential PET-MAD searched, at 0 K with static nuclei. One-shot HSE06 is HSE06's energy and levels on r²SCAN+rVV10's orbitals, without self-consistency. r²SCAN+rVV10's adsorption energies of water, with no vibrations, against 10 heats measured on oxides' powders: 39% off on average (our mark is 25%), and 10 are too large in size; the changes between them are 59% off (mark 50%), and 26 of 33 go the right way. This missed our marks. r²SCAN+rVV10's adsorption energies of water and ammonia, with no vibrations, against 6 from thermal desorption off single faces of TiO2 and MgO: 24% off on average (our mark is 25%), and 5 are too large in size; the changes between them are 40% off (mark 50%), and 6 of 6 go the right way. This met our marks. r²SCAN+rVV10's surface energies with water, against 7 measured on powders: 62% off on average (our mark is 25%), and 0 are too large in size; the changes between them are 92% off (mark 50%), and 13 of 17 go the right way. This missed our marks. A search with twice the effort, from another seed, found a lower form, by over 0.02 J/m², in 3 of 34 films with an ending or moved ions that keep their phase. The largest gain was 0.09 J/m², or 8% of their mean surface energy. The records give the forms so found, but a film with no such start may have missed as much."], "members": [{"member": "n = 1", "r²SCAN+rVV10": 210.8, "r²SCAN": 173.4, "PBEsol": 160.5, "LDA": 154.9, "one-shot HSE06": 173.3, "HSE06": 172.3}, {"member": "n = 2", "r²SCAN+rVV10": -41.4, "r²SCAN": -51.3, "PBEsol": -59.1, "LDA": -141.4, "one-shot HSE06": -21.2, "HSE06": -22.5}, {"member": "n = 3", "note": "Some of its molecules are on no cation, and its levels depend on how those are turned, so they aren't compared.", "r²SCAN+rVV10": -161.7, "r²SCAN": -154.6, "PBEsol": -166.9, "LDA": -296.4, "one-shot HSE06": -105.5, "HSE06": -107.7}, {"member": "n = 4", "note": "Some of its molecules are on no cation, and its levels depend on how those are turned, so they aren't compared.", "r²SCAN+rVV10": -301.3, "r²SCAN": -273.6, "PBEsol": -305.7, "LDA": -498.1, "one-shot HSE06": -197.5, "HSE06": -201.3}], "agreement": {"margin": 3.0, "all methods": {"on_each_member's_sign": {"agree": 4, "disagree": 0}, "on_each_pair's_order": {"agree": 6, "disagree": 0}}, "r²SCAN against r²SCAN+rVV10": {"on_each_member's_sign": {"agree": 4, "disagree": 0}, "on_each_pair's_order": {"agree": 6, "disagree": 0}, "mean_difference": -3.13, "mean_absolute_difference_as_percent_of_the_mean_size": 11.5, "mean_absolute_difference_in_changes_between_members_as_percent_of_their_mean_size": 12.8}, "PBEsol against r²SCAN+rVV10": {"on_each_member's_sign": {"agree": 4, "disagree": 0}, "on_each_pair's_order": {"agree": 6, "disagree": 0}, "mean_difference": -19.4, "mean_absolute_difference_as_percent_of_the_mean_size": 10.9, "mean_absolute_difference_in_changes_between_members_as_percent_of_their_mean_size": 9.1}, "LDA against r²SCAN+rVV10": {"on_each_member's_sign": {"agree": 4, "disagree": 0}, "on_each_pair's_order": {"agree": 6, "disagree": 0}, "mean_difference": -122.0, "mean_absolute_difference_as_percent_of_the_mean_size": 68.1, "mean_absolute_difference_in_changes_between_members_as_percent_of_their_mean_size": 27.6}, "one-shot HSE06 against r²SCAN+rVV10": {"on_each_member's_sign": {"agree": 4, "disagree": 0}, "on_each_pair's_order": {"agree": 6, "disagree": 0}, "mean_difference": 35.7, "mean_absolute_difference_as_percent_of_the_mean_size": 30.4, "mean_absolute_difference_in_changes_between_members_as_percent_of_their_mean_size": 27.8}, "HSE06 against r²SCAN+rVV10": {"on_each_member's_sign": {"agree": 4, "disagree": 0}, "on_each_pair's_order": {"agree": 6, "disagree": 0}, "mean_difference": 33.6, "mean_absolute_difference_as_percent_of_the_mean_size": 29.6, "mean_absolute_difference_in_changes_between_members_as_percent_of_their_mean_size": 27.2}}}, {"quantity": "the film's gap, in eV", "methods_and_checks": ["Single points, in VASP unless another code is named, on r²SCAN+rVV10 structures that the learned potential PET-MAD searched, at 0 K with static nuclei. One-shot HSE06 is HSE06's energy and levels on r²SCAN+rVV10's orbitals, without self-consistency. The crystals' ionisation energies in HSE06, one-shot or self-consistent, against 9 from photoemission on oxides and GaN: 7% off on average (our mark is 10%), and 3 are too large in size; the changes between them are 71% off (mark 50%), and 24 of 27 go the right way. This missed our marks. A search with twice the effort, from another seed, found a lower form, by over 0.02 J/m², in 3 of 34 films with an ending or moved ions that keep their phase. The largest gain was 0.09 J/m², or 8% of their mean surface energy. The records give the forms so found, but a film with no such start may have missed as much. With hydrogen on the faces, the levels depend on which of several nearly tied arrangements is lowest. In 33 of our first 94 watered films with several forms, those within 0.1 eV of each other differed by over 0.5 eV in the vacuum's step, and by up to 1.9 eV, or 30% of an ionisation energy. One-shot gaps are wider than self-consistent ones by 10% in TiO2, 32% in CeO2, and within 5% of them in our other compounds that had both."], "members": [{"member": "n = 1", "r²SCAN+rVV10": 4.34, "one-shot HSE06": 5.54, "HSE06": 5.44}, {"member": "n = 2", "r²SCAN+rVV10": 4.27, "one-shot HSE06": 5.45, "HSE06": 5.35}, {"member": "n = 3", "note": "Some of its molecules are on no cation, and its levels depend on how those are turned, so they aren't compared."}, {"member": "n = 4", "note": "Some of its molecules are on no cation, and its levels depend on how those are turned, so they aren't compared."}], "agreement": {"margin": 0.05, "all methods": {"on_each_member's_sign": {"agree": 2, "disagree": 0}, "on_each_pair's_order": {"agree": 1, "disagree": 0}}, "one-shot HSE06 against r²SCAN+rVV10": {"on_each_member's_sign": {"agree": 2, "disagree": 0}, "on_each_pair's_order": {"agree": 1, "disagree": 0}, "mean_difference": 1.19, "mean_absolute_difference_as_percent_of_the_mean_size": 27.6, "mean_absolute_difference_in_changes_between_members_as_percent_of_their_mean_size": 28.6}, "HSE06 against r²SCAN+rVV10": {"on_each_member's_sign": {"agree": 2, "disagree": 0}, "on_each_pair's_order": {"agree": 1, "disagree": 0}, "mean_difference": 1.09, "mean_absolute_difference_as_percent_of_the_mean_size": 25.3, "mean_absolute_difference_in_changes_between_members_as_percent_of_their_mean_size": 28.6}}}, {"quantity": "the crystal's ionisation energy through the film's faces, as their mean, in eV", "methods_and_checks": ["Single points, in VASP unless another code is named, on r²SCAN+rVV10 structures that the learned potential PET-MAD searched, at 0 K with static nuclei. One-shot HSE06 is HSE06's energy and levels on r²SCAN+rVV10's orbitals, without self-consistency. The crystals' ionisation energies in HSE06, one-shot or self-consistent, against 9 from photoemission on oxides and GaN: 7% off on average (our mark is 10%), and 3 are too large in size; the changes between them are 71% off (mark 50%), and 24 of 27 go the right way. This missed our marks. A search with twice the effort, from another seed, found a lower form, by over 0.02 J/m², in 3 of 34 films with an ending or moved ions that keep their phase. The largest gain was 0.09 J/m², or 8% of their mean surface energy. The records give the forms so found, but a film with no such start may have missed as much. With hydrogen on the faces, the levels depend on which of several nearly tied arrangements is lowest. In 33 of our first 94 watered films with several forms, those within 0.1 eV of each other differed by over 0.5 eV in the vacuum's step, and by up to 1.9 eV, or 30% of an ionisation energy. One-shot gaps are wider than self-consistent ones by 10% in TiO2, 32% in CeO2, and within 5% of them in our other compounds that had both."], "members": [{"member": "n = 1", "r²SCAN+rVV10": 6.97, "one-shot HSE06": 7.7, "HSE06": 7.7}, {"member": "n = 2", "r²SCAN+rVV10": 6.07, "one-shot HSE06": 6.8, "HSE06": 6.8}, {"member": "n = 3", "note": "Some of its molecules are on no cation, and its levels depend on how those are turned, so they aren't compared."}, {"member": "n = 4", "note": "Some of its molecules are on no cation, and its levels depend on how those are turned, so they aren't compared."}], "agreement": {"margin": 0.05, "all methods": {"on_each_member's_sign": {"agree": 2, "disagree": 0}, "on_each_pair's_order": {"agree": 1, "disagree": 0}}, "one-shot HSE06 against r²SCAN+rVV10": {"on_each_member's_sign": {"agree": 2, "disagree": 0}, "on_each_pair's_order": {"agree": 1, "disagree": 0}, "mean_difference": 0.73, "mean_absolute_difference_as_percent_of_the_mean_size": 11.2, "mean_absolute_difference_in_changes_between_members_as_percent_of_their_mean_size": 0.0}, "HSE06 against r²SCAN+rVV10": {"on_each_member's_sign": {"agree": 2, "disagree": 0}, "on_each_pair's_order": {"agree": 1, "disagree": 0}, "mean_difference": 0.73, "mean_absolute_difference_as_percent_of_the_mean_size": 11.2, "mean_absolute_difference_in_changes_between_members_as_percent_of_their_mean_size": 0.0}}}, {"quantity": "the energy of the change from the bare film, against free H2O at 0 K, in eV for each (H2O taken up)", "methods_and_checks": ["Single points, in VASP unless another code is named, on r²SCAN+rVV10 structures that the learned potential PET-MAD searched, at 0 K with static nuclei. One-shot HSE06 is HSE06's energy and levels on r²SCAN+rVV10's orbitals, without self-consistency. r²SCAN+rVV10's adsorption energies of water, with no vibrations, against 10 heats measured on oxides' powders: 39% off on average (our mark is 25%), and 10 are too large in size; the changes between them are 59% off (mark 50%), and 26 of 33 go the right way. This missed our marks. r²SCAN+rVV10's adsorption energies of water and ammonia, with no vibrations, against 6 from thermal desorption off single faces of TiO2 and MgO: 24% off on average (our mark is 25%), and 5 are too large in size; the changes between them are 40% off (mark 50%), and 6 of 6 go the right way. This met our marks. r²SCAN+rVV10's surface energies with water, against 7 measured on powders: 62% off on average (our mark is 25%), and 0 are too large in size; the changes between them are 92% off (mark 50%), and 13 of 17 go the right way. This missed our marks. A search with twice the effort, from another seed, found a lower form, by over 0.02 J/m², in 3 of 34 films with an ending or moved ions that keep their phase. The largest gain was 0.09 J/m², or 8% of their mean surface energy. The records give the forms so found, but a film with no such start may have missed as much."], "members": [{"member": "n = 1", "r²SCAN+rVV10": -1.415, "r²SCAN": -1.281, "PBEsol": -1.263, "LDA": -1.714, "one-shot HSE06": -1.127, "HSE06": -1.135}, {"member": "n = 2", "r²SCAN+rVV10": -1.464, "r²SCAN": -1.314, "PBEsol": -1.29, "LDA": -1.746, "one-shot HSE06": -1.147, "HSE06": -1.152}, {"member": "n = 3", "note": "Some of its molecules are on no cation, and its levels depend on how those are turned, so they aren't compared.", "r²SCAN+rVV10": -1.217, "r²SCAN": -1.083, "PBEsol": -1.076, "LDA": -1.474, "one-shot HSE06": -0.933, "HSE06": -0.938}, {"member": "n = 4", "note": "Some of its molecules are on no cation, and its levels depend on how those are turned, so they aren't compared.", "r²SCAN+rVV10": -1.122, "r²SCAN": -0.991, "PBEsol": -1.015, "LDA": -1.408, "one-shot HSE06": -0.838, "HSE06": -0.844}], "agreement": {"margin": 0.03, "all methods": {"on_each_member's_sign": {"agree": 4, "disagree": 0}, "on_each_pair's_order": {"agree": 5, "disagree": 0, "too_close_to_tell": 1}}, "r²SCAN against r²SCAN+rVV10": {"on_each_member's_sign": {"agree": 4, "disagree": 0}, "on_each_pair's_order": {"agree": 6, "disagree": 0}, "mean_difference": 0.137, "mean_absolute_difference_as_percent_of_the_mean_size": 10.5, "mean_absolute_difference_in_changes_between_members_as_percent_of_their_mean_size": 4.7}, "PBEsol against r²SCAN+rVV10": {"on_each_member's_sign": {"agree": 4, "disagree": 0}, "on_each_pair's_order": {"agree": 5, "disagree": 0, "too_close_to_tell": 1}, "mean_difference": 0.144, "mean_absolute_difference_as_percent_of_the_mean_size": 11.0, "mean_absolute_difference_in_changes_between_members_as_percent_of_their_mean_size": 17.3}, "LDA against r²SCAN+rVV10": {"on_each_member's_sign": {"agree": 4, "disagree": 0}, "on_each_pair's_order": {"agree": 6, "disagree": 0}, "mean_difference": -0.281, "mean_absolute_difference_as_percent_of_the_mean_size": 21.5, "mean_absolute_difference_in_changes_between_members_as_percent_of_their_mean_size": 10.6}, "one-shot HSE06 against r²SCAN+rVV10": {"on_each_member's_sign": {"agree": 4, "disagree": 0}, "on_each_pair's_order": {"agree": 5, "disagree": 0, "too_close_to_tell": 1}, "mean_difference": 0.293, "mean_absolute_difference_as_percent_of_the_mean_size": 22.5, "mean_absolute_difference_in_changes_between_members_as_percent_of_their_mean_size": 8.4}, "HSE06 against r²SCAN+rVV10": {"on_each_member's_sign": {"agree": 4, "disagree": 0}, "on_each_pair's_order": {"agree": 5, "disagree": 0, "too_close_to_tell": 1}, "mean_difference": 0.287, "mean_absolute_difference_as_percent_of_the_mean_size": 22.0, "mean_absolute_difference_in_changes_between_members_as_percent_of_their_mean_size": 8.4}}}, {"quantity": "the mean surface stress, in N/m", "methods_and_checks": ["Single points, in VASP unless another code is named, on r²SCAN+rVV10 structures that the learned potential PET-MAD searched, at 0 K with static nuclei. One-shot HSE06 is HSE06's energy and levels on r²SCAN+rVV10's orbitals, without self-consistency. It hasn't been checked against measurements. A search with twice the effort, from another seed, found a lower form, by over 0.02 J/m², in 3 of 34 films with an ending or moved ions that keep their phase. The largest gain was 0.09 J/m², or 8% of their mean surface energy. The records give the forms so found, but a film with no such start may have missed as much."], "members": [{"member": "n = 1", "r²SCAN+rVV10": 0.86}, {"member": "n = 2", "r²SCAN+rVV10": -0.58}, {"member": "n = 3", "note": "Some of its molecules are on no cation, and its levels depend on how those are turned, so they aren't compared.", "r²SCAN+rVV10": -1.03}, {"member": "n = 4", "note": "Some of its molecules are on no cation, and its levels depend on how those are turned, so they aren't compared.", "r²SCAN+rVV10": -0.77}]}]}